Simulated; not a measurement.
{"material": "Gd on 6H-SiC(000-1)", "family": "contacts to silicon carbide", "design": {"semiconductor": "6H-SiC", "face": "(000-1)", "contact": "Gd"}, "name": "Gd on 6H-SiC(000-1)", "semiconductor": "6H-SiC", "semiconductor_face": "(000-1)", "contact": "Gd", "contact_structure": "hcp", "contact_space_group": "P6_3/mmc", "spin": "none, so any magnetic order is left out", "terminating_element": null, "segregated_element": null, "method": "Periodic cells of alternating semiconductor and contact, each with two interfaces and its own orientation of the contact, which takes the strain. The learned potential PET-MAD chose each cell's endings and arrangement. Our DFT code then relaxed all but the semiconductor's middle in r²SCAN (PAW, 480 eV). A barrier joins r²SCAN's Fermi level to the bulk's HSE06 band edges through the electrostatic potential in that middle, with spin–orbit coupling in the valence edge. It is the named face's, and the interface energy is the mean of that face's and the opposite one's. The interface energy is against the bulk semiconductor and the strained contact, whose strain energy is the learned potential's, at the chemical potentials given, which are in the middle of any range that is left free, and against the pure element for any added atoms. That with no reservoir has each cell at the potentials that favour it least, of those that the two crystals allow. A relaxation has settled once its forces are under 0.12 eV/Å and the next step promises under 0.03 eV, or once they are under 0.35 eV/Å and two steps have gained under 0.03 eV.", "check_against_measurements": {"summary": "This method failed its comparison with measurements on such contacts. Against 8 published barriers of cleanly laid or reacted contacts on bare 6H-SiC, it was 0.39 eV off (root mean square), and 0.18 eV too high on average. Seven more, on oxygen-covered 3C-SiC, were 0.71 eV too low. Over all 15, the difference between two contacts was 0.51 eV off, which is worse than the 0.41 eV of predicting none, and had the right sign in only 12 of 23 pairs that differ by 0.2 eV or more. Most compounds, and interface energies, are unchecked. The calculated gaps are 0.11 to 0.14 eV under the measured ones in Hara's thesis (Kyoto University). So these values are this method's, and aren't known to be a real contact's.", "properties": {}}, "known_limit": "Where our DFT code holds a lanthanide's 4f shell in the core, it uses pslibrary's PAW files with an added f projector. That projector was set by agreement with VASP, so a repeat in VASP isn't wholly independent.", "notes": ["with one cell, the barrier is that of the arrangement found, and another search could give a different one", "on this polar face the barrier is rough, as the potential's slope in the semiconductor's middle is followed in a straight line to the face", "the 4f electrons of Gd are held in the core, as for a trivalent atom", "every interface is clean and at 0 K; the search lets the outer 3 to 4 Å of each crystal mix, which for a reactive metal can take up most or all of the contact, as that may be only 11 Å thick", "the search is short and can miss the lowest arrangement, and the barriers have no image lowering or band bending", "the k-mesh is shifted to leave out the zone's centre, so states at a band's very edge aren't sampled; a negative barrier means that the Fermi level lies in the band, and its size is rough", "VASP supplied the band edges' small steps from the k-mesh to the true extrema, and the spin–orbit shift", "the learned potential was given Y in place of Gd", "the search could add or remove outer atoms, so the element that meets the contact needn't be the one that usually ends this face"], "electron_barrier_eV": 1.99, "hole_barrier_eV": 0.92, "hse06_band_gap_eV": 2.91, "interface_energy_J_per_m2": 0.92, "interface_energy_with_no_reservoir_J_per_m2": 1.1, "values_are": "means over the cells", "cells_without_a_result": 0, "barrier_standard_error_eV": 0.27, "barrier_standard_error_is": "from the 0.27 eV by which such a contact's cells usually scatter", "chemical_potentials_against_the_elements_eV": {"Si": -0.36, "C": -0.36, "Gd": 0.0}, "cells": [{"contact_face": "(0001)", "contact_strains_percent": [-3.2, -3.2], "area_angstrom2": 32.8, "formula": "C29Gd18Si31", "electron_barrier_eV": 1.99, "hole_barrier_eV": 0.92, "interface_energy_J_per_m2": 0.92, "rough_electron_barrier_at_the_opposite_face_eV": 0.83, "depth_of_the_deepest_atom_whose_bonding_differs_from_the_bulks_angstrom": 5.1, "k_mesh": [6, 6, 1], "largest_force_eV_per_angstrom": 0.059, "relaxation_settled": true, "thickest_mixed_layer_angstrom": 0.0, "contact_atoms": 18, "contact_atoms_over_3.6_angstrom_from_the_semiconductors": 12, "structure_from_the_learned_potential": {"lattice_angstrom": [[6.153, 0.0, 0.0], [3.077, 5.329, 0.0], [-3.722, -1.794, 37.24]], "species": ["Gd", "Gd", "Gd", "Gd", "Gd", "C", "Gd", "Si", "Si", "C", "C", "C", "C", "Si", "Si", "Si", "Si", "Si", "Si", "C", "C", "C", "C", "Si", "Si", "Si", "Si", "C", "C", "C", "C", "Si", "Si", "Si", "Si", "C", "C", "C", "C", "Si", "Si", "Si", "Si", "C", "C", "C", "C", "Si", "Si", "Si", "Si", "C", "C", "C", "C", "Si", "Si", "Si", "Si", "C", "C", "C", "C", "Si", "Si", "Si", "Gd", "Gd", "Gd", "Gd", "Gd", "Gd", "Gd", "Gd", "Gd", "Gd", "Gd", "Gd"], "cartesian_positions_angstrom": [[6.729, 5.311, -13.706], [6.761, 1.849, -13.662], [3.767, 3.552, -13.611], [8.888, 5.459, -10.83], [2.796, 1.601, -10.696], [3.317, 3.594, -9.813], [5.678, 3.427, -9.997], [3.088, 3.761, -8.005], [4.703, 1.236, -8.185], [3.016, 0.313, -8.538], [1.509, 2.942, -7.297], [4.655, 2.947, -7.283], [9.186, 5.536, -7.355], [1.319, 1.254, -8.194], [6.165, 4.206, -7.295], [-0.008, 0.06, -5.426], [1.562, 2.688, -5.372], [6.154, 5.26, -5.263], [4.602, 2.692, -5.368], [4.601, 0.904, -4.758], [6.158, 3.487, -4.654], [1.546, 0.899, -4.768], [3.078, 3.599, -4.753], [4.615, 0.888, -2.831], [6.153, 3.553, -2.831], [1.538, 0.888, -2.831], [3.077, 3.553, -2.831], [3.077, 1.776, -2.204], [4.615, 4.441, -2.204], [6.153, 1.776, -2.204], [7.692, 4.441, -2.204], [3.077, 1.776, -0.317], [4.615, 4.441, -0.317], [6.153, 1.776, -0.317], [7.692, 4.441, -0.317], [0.0, 0.0, 0.307], [1.538, 2.664, 0.307], [6.153, 5.329, 0.307], [4.615, 2.664, 0.307], [0.0, 0.0, 2.2], [1.538, 2.664, 2.2], [6.153, 5.329, 2.2], [4.615, 2.664, 2.2], [3.077, 1.776, 2.831], [4.615, 4.441, 2.831], [6.153, 1.776, 2.831], [7.692, 4.441, 2.831], [3.077, 1.768, 4.72], [4.619, 4.441, 4.719], [6.153, 1.775, 4.731], [7.688, 4.442, 4.719], [4.614, 0.885, 5.356], [6.153, 3.554, 5.352], [1.54, 0.884, 5.354], [3.076, 3.549, 5.333], [3.076, 3.546, 7.208], [6.153, 3.596, 7.254], [1.574, 0.863, 7.259], [4.58, 0.864, 7.261], [4.615, 2.664, 7.832], [7.689, 2.662, 7.832], [3.077, 5.319, 7.834], [3.077, -0.001, 7.926], [4.624, 2.713, 9.7], [7.681, 2.69, 9.7], [3.092, 5.251, 9.701], [3.089, 0.023, 10.434], [6.157, 1.757, 11.907], [3.078, 3.527, 11.936], [2.071, 1.72, 14.804], [5.15, 3.598, 14.797], [8.135, 5.327, 14.793], [6.144, 5.318, 17.719], [6.137, 1.772, 17.701], [3.069, 3.553, 17.711], [2.027, 1.774, 20.65], [5.127, 3.541, 20.679], [8.201, 5.343, 20.67]]}, "structure_relaxed_in_r2scan": {"lattice_angstrom": [[6.153, 0.0, 0.0], [3.077, 5.329, 0.0], [-3.764, -1.737, 37.153]], "species": ["Gd", "Gd", "Gd", "Gd", "Gd", "C", "Gd", "Si", "Si", "C", "C", "C", "C", "Si", "Si", "Si", "Si", "Si", "Si", "C", "C", "C", "C", "Si", "Si", "Si", "Si", "C", "C", "C", "C", "Si", "Si", "Si", "Si", "C", "C", "C", "C", "Si", "Si", "Si", "Si", "C", "C", "C", "C", "Si", "Si", "Si", "Si", "C", "C", "C", "C", "Si", "Si", "Si", "Si", "C", "C", "C", "C", "Si", "Si", "Si", "Gd", "Gd", "Gd", "Gd", "Gd", "Gd", "Gd", "Gd", "Gd", "Gd", "Gd", "Gd"], "cartesian_positions_angstrom": [[6.762, 5.275, -13.76], [6.791, 1.804, -13.772], [3.802, 3.539, -13.649], [8.94, 5.5, -10.789], [2.866, 1.575, -10.684], [3.384, 3.6, -9.807], [5.789, 3.398, -9.992], [3.108, 3.762, -7.993], [4.717, 1.244, -8.205], [3.036, 0.303, -8.551], [1.516, 2.945, -7.31], [4.663, 2.945, -7.274], [9.195, 5.538, -7.353], [1.32, 1.249, -8.222], [6.173, 4.214, -7.301], [-0.008, 0.063, -5.427], [1.56, 2.691, -5.379], [6.156, 5.265, -5.262], [4.607, 2.692, -5.365], [4.606, 0.906, -4.752], [6.16, 3.492, -4.652], [1.546, 0.903, -4.765], [3.08, 3.598, -4.753], [4.615, 0.888, -2.831], [6.153, 3.553, -2.831], [1.538, 0.888, -2.831], [3.077, 3.553, -2.831], [3.077, 1.776, -2.204], [4.615, 4.441, -2.204], [6.153, 1.776, -2.204], [7.692, 4.441, -2.204], [3.077, 1.776, -0.317], [4.615, 4.441, -0.317], [6.153, 1.776, -0.317], [7.692, 4.441, -0.317], [0.0, 0.0, 0.307], [1.538, 2.664, 0.307], [6.153, 5.329, 0.307], [4.615, 2.664, 0.307], [0.0, 0.0, 2.2], [1.538, 2.664, 2.2], [6.153, 5.329, 2.2], [4.615, 2.664, 2.2], [3.077, 1.776, 2.831], [4.615, 4.441, 2.831], [6.153, 1.776, 2.831], [7.692, 4.441, 2.831], [3.076, 1.772, 4.721], [4.62, 4.444, 4.72], [6.152, 1.776, 4.733], [7.687, 4.444, 4.72], [4.612, 0.887, 5.35], [6.154, 3.555, 5.349], [1.539, 0.888, 5.35], [3.077, 3.553, 5.326], [3.077, 3.555, 7.201], [6.153, 3.596, 7.252], [1.573, 0.869, 7.254], [4.578, 0.869, 7.254], [4.612, 2.668, 7.823], [7.694, 2.668, 7.823], [3.076, 5.327, 7.823], [3.076, 0.002, 7.926], [4.588, 2.69, 9.683], [7.726, 2.69, 9.68], [3.068, 5.285, 9.682], [3.074, 0.002, 10.477], [6.168, 1.781, 11.872], [3.063, 3.544, 11.902], [2.075, 1.73, 14.791], [5.158, 3.626, 14.77], [8.124, 5.351, 14.771], [6.146, 5.328, 17.607], [6.133, 1.794, 17.624], [3.076, 3.576, 17.631], [2.011, 1.779, 20.559], [5.123, 3.541, 20.602], [8.208, 5.357, 20.575]]}}], "notes_on_the_results": {"notes": ["the search could add or remove atoms at the chemical potentials given, as if from a reservoir, and the interface energy includes what that gained; had the two crystals been their only source, with pure elements left over, the same cells would give 1.10 J/m², or less if those elements reacted in turn"]}, "run_times": ["structure search with the learned potential PET-MAD (78 atoms): 371 s on 16 vCPUs (AMD EPYC).", "r²SCAN relaxation in our DFT code (78 atoms): 245 s on 16 vCPUs (Intel Xeon).", "r²SCAN single point in our DFT code (78 atoms): 342 s on 16 vCPUs (Intel Xeon)."]}